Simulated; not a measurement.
{"series": "Ions by the loss of NH2 from VO(NH2)ₙ, in the gas", "what_changes": "the number of NH2 ligands, n", "about": "These values are gathered from the members' own records, and the series may have further members that aren't given here. A pair of members is compared in the methods that have both. The methods disagree on it if two put it in opposite orders, each by more than any stated margin, and it's otherwise too close to tell if one is within that margin. Signs are counted likewise. A percentage is null where the mean size is within the margin. Agreement between methods doesn't show that they're right.", "quantities": [{"quantity": "the threshold at 0 K of dissociative attachment, with the electron on what is lost, in eV", "methods_and_checks": ["A threshold is the least energy that an electron has to bring for the parts at rest, with no barrier or resonance calculated, and a negative one means that the step gives out energy. Single points in PySCF, in a triple-zeta basis with diffuse functions (quadruple zeta for CCSD(T)), on ωB97X-D3(BJ) structures, with a shared spin–orbit shift and, unless the value is vertical, zero-point energy. A member may never have been made. Each ion has the lowest form that any start reached. Other isomers weren't searched for, and may lie lower. Thresholds of attachment aren't checked against measurements."], "members": [{"member": "e⁻ + VO(NH2) → VO + NH2⁻", "ωB97M-V": 2.76, "PBE0-D3(BJ)": 2.62, "r²SCAN-D4": 2.64, "B2GP-PLYP-D3(BJ)": 2.65, "CCSD(T)": 2.68}, {"member": "e⁻ + VO(NH2)2 → VO(NH2) + NH2⁻", "note": "ωB97M-V is 0.35 eV from CCSD(T) for this value, so the main value is unsure.", "ωB97M-V": 3.29, "PBE0-D3(BJ)": 3.45, "r²SCAN-D4": 3.76, "B2GP-PLYP-D3(BJ)": 3.63, "CCSD(T)": 3.64}, {"member": "e⁻ + VO(NH2)3 → VO(NH2)2 + NH2⁻", "ωB97M-V": 2.24, "PBE0-D3(BJ)": 2.43, "r²SCAN-D4": 2.68, "B2GP-PLYP-D3(BJ)": 2.81, "CCSD(T)": 2.59}], "agreement": {"margin": 0.05, "all methods": {"on_each_member's_sign": {"agree": 3, "disagree": 0}, "on_each_pair's_order": {"agree": 2, "disagree": 1}}, "PBE0-D3(BJ) against ωB97M-V": {"on_each_member's_sign": {"agree": 3, "disagree": 0}, "on_each_pair's_order": {"agree": 3, "disagree": 0}, "mean_difference": 0.07, "mean_absolute_difference_as_percent_of_the_mean_size": 5.9, "mean_absolute_difference_in_changes_between_members_as_percent_of_their_mean_size": 31.4}, "r²SCAN-D4 against ωB97M-V": {"on_each_member's_sign": {"agree": 3, "disagree": 0}, "on_each_pair's_order": {"agree": 2, "disagree": 0, "too_close_to_tell": 1}, "mean_difference": 0.263, "mean_absolute_difference_as_percent_of_the_mean_size": 12.4, "mean_absolute_difference_in_changes_between_members_as_percent_of_their_mean_size": 56.2}, "B2GP-PLYP-D3(BJ) against ωB97M-V": {"on_each_member's_sign": {"agree": 3, "disagree": 0}, "on_each_pair's_order": {"agree": 2, "disagree": 1}, "mean_difference": 0.267, "mean_absolute_difference_as_percent_of_the_mean_size": 12.3, "mean_absolute_difference_in_changes_between_members_as_percent_of_their_mean_size": 64.8}, "CCSD(T) against ωB97M-V": {"on_each_member's_sign": {"agree": 3, "disagree": 0}, "on_each_pair's_order": {"agree": 3, "disagree": 0}, "mean_difference": 0.207, "mean_absolute_difference_as_percent_of_the_mean_size": 9.4, "mean_absolute_difference_in_changes_between_members_as_percent_of_their_mean_size": 41.0}}}, {"quantity": "the threshold at 0 K of dissociative ionisation, in eV", "methods_and_checks": ["A threshold is the least energy that an electron has to bring for the parts at rest, with no barrier or resonance calculated, and a negative one means that the step gives out energy. Single points in PySCF, in a triple-zeta basis with diffuse functions (quadruple zeta for CCSD(T)), on ωB97X-D3(BJ) structures, with a shared spin–orbit shift and, unless the value is vertical, zero-point energy. A member may never have been made. Each ion has the lowest form that any start reached. Other isomers weren't searched for, and may lie lower. The check that follows covers only the members that are marked as within it. On 16 measured thresholds of dissociative ionisation (of halomethanes, three hydrides and three carbonyls), ωB97M-V is off by a mean of 0.25 eV (2.1%), which passes the limit of 3% that was set beforehand, as do its trends."], "members": [{"member": "e⁻ + VO(NH2) → VO⁺ + NH2 + 2 e⁻", "ωB97M-V": 10.63, "PBE0-D3(BJ)": 10.62, "r²SCAN-D4": 10.77, "B2GP-PLYP-D3(BJ)": 10.51, "CCSD(T)": 10.68}, {"member": "e⁻ + VO(NH2)2 → VO(NH2)⁺ + NH2 + 2 e⁻", "note": "In the reference determinant of B2GP-PLYP-D3(BJ), VO(NH2)⁺ is a mixture of spins (⟨S²⟩ is 1.00, against 0.75 for a pure doublet), which makes B2GP-PLYP-D3(BJ) less sure.", "ωB97M-V": 11.47, "PBE0-D3(BJ)": 11.43, "r²SCAN-D4": 11.47, "B2GP-PLYP-D3(BJ)": 11.51, "CCSD(T)": 11.58}, {"member": "e⁻ + VO(NH2)3 → VO(NH2)2⁺ + NH2 + 2 e⁻", "ωB97M-V": 10.93, "PBE0-D3(BJ)": 10.88, "r²SCAN-D4": 10.85, "B2GP-PLYP-D3(BJ)": 10.73, "CCSD(T)": 10.94}], "agreement": {"margin": 0.05, "all methods": {"on_each_member's_sign": {"agree": 3, "disagree": 0}, "on_each_pair's_order": {"agree": 3, "disagree": 0}}, "PBE0-D3(BJ) against ωB97M-V": {"on_each_member's_sign": {"agree": 3, "disagree": 0}, "on_each_pair's_order": {"agree": 3, "disagree": 0}, "mean_difference": -0.0333, "mean_absolute_difference_as_percent_of_the_mean_size": 0.3, "mean_absolute_difference_in_changes_between_members_as_percent_of_their_mean_size": 4.8}, "r²SCAN-D4 against ωB97M-V": {"on_each_member's_sign": {"agree": 3, "disagree": 0}, "on_each_pair's_order": {"agree": 3, "disagree": 0}, "mean_difference": 0.02, "mean_absolute_difference_as_percent_of_the_mean_size": 0.7, "mean_absolute_difference_in_changes_between_members_as_percent_of_their_mean_size": 26.2}, "B2GP-PLYP-D3(BJ) against ωB97M-V": {"on_each_member's_sign": {"agree": 3, "disagree": 0}, "on_each_pair's_order": {"agree": 3, "disagree": 0}, "mean_difference": -0.0933, "mean_absolute_difference_as_percent_of_the_mean_size": 1.1, "mean_absolute_difference_in_changes_between_members_as_percent_of_their_mean_size": 28.6}, "CCSD(T) against ωB97M-V": {"on_each_member's_sign": {"agree": 3, "disagree": 0}, "on_each_pair's_order": {"agree": 3, "disagree": 0}, "mean_difference": 0.0567, "mean_absolute_difference_as_percent_of_the_mean_size": 0.5, "mean_absolute_difference_in_changes_between_members_as_percent_of_their_mean_size": 11.9}}}, {"quantity": "the threshold at 0 K of dissociative attachment, with the electron on what remains, in eV", "methods_and_checks": ["A threshold is the least energy that an electron has to bring for the parts at rest, with no barrier or resonance calculated, and a negative one means that the step gives out energy. Single points in PySCF, in a triple-zeta basis with diffuse functions (quadruple zeta for CCSD(T)), on ωB97X-D3(BJ) structures, with a shared spin–orbit shift and, unless the value is vertical, zero-point energy. A member may never have been made. Each ion has the lowest form that any start reached. Other isomers weren't searched for, and may lie lower. Thresholds of attachment aren't checked against measurements."], "members": [{"member": "e⁻ + VO(NH2) → VO⁻ + NH2", "note": "In the reference determinant of CCSD(T), VO⁻ is a mixture of spins (⟨S²⟩ is 2.18, against 2.00 for a pure triplet), which makes CCSD(T) and B2GP-PLYP-D3(BJ) less sure.", "ωB97M-V": 2.29, "PBE0-D3(BJ)": 2.23, "r²SCAN-D4": 2.32, "B2GP-PLYP-D3(BJ)": 2.33, "CCSD(T)": 2.2}, {"member": "e⁻ + VO(NH2)2 → VO(NH2)⁻ + NH2", "note": "CCSD(T) is unsure, since its triples move it by 0.60 eV for this value.", "ωB97M-V": 2.77, "PBE0-D3(BJ)": 2.68, "r²SCAN-D4": 2.93, "B2GP-PLYP-D3(BJ)": 3.09, "CCSD(T)": 3.05}, {"member": "e⁻ + VO(NH2)3 → VO(NH2)2⁻ + NH2", "note": "ωB97M-V is 0.61 eV from CCSD(T) for this value, so the main value is unsure. CCSD(T) is unsure, since its triples move it by 1.09 eV for this value.", "ωB97M-V": 1.99, "PBE0-D3(BJ)": 2.15, "r²SCAN-D4": 2.63, "B2GP-PLYP-D3(BJ)": 2.91, "CCSD(T)": 2.6}], "agreement": {"margin": 0.05, "all methods": {"on_each_member's_sign": {"agree": 3, "disagree": 0}, "on_each_pair's_order": {"agree": 2, "disagree": 1}}, "PBE0-D3(BJ) against ωB97M-V": {"on_each_member's_sign": {"agree": 3, "disagree": 0}, "on_each_pair's_order": {"agree": 3, "disagree": 0}, "mean_difference": 0.00333, "mean_absolute_difference_as_percent_of_the_mean_size": 4.4, "mean_absolute_difference_in_changes_between_members_as_percent_of_their_mean_size": 32.1}, "r²SCAN-D4 against ωB97M-V": {"on_each_member's_sign": {"agree": 3, "disagree": 0}, "on_each_pair's_order": {"agree": 2, "disagree": 1}, "mean_difference": 0.277, "mean_absolute_difference_as_percent_of_the_mean_size": 11.8, "mean_absolute_difference_in_changes_between_members_as_percent_of_their_mean_size": 78.2}, "B2GP-PLYP-D3(BJ) against ωB97M-V": {"on_each_member's_sign": {"agree": 3, "disagree": 0}, "on_each_pair's_order": {"agree": 2, "disagree": 1}, "mean_difference": 0.427, "mean_absolute_difference_as_percent_of_the_mean_size": 18.2, "mean_absolute_difference_in_changes_between_members_as_percent_of_their_mean_size": 112.8}, "CCSD(T) against ωB97M-V": {"on_each_member's_sign": {"agree": 3, "disagree": 0}, "on_each_pair's_order": {"agree": 2, "disagree": 1}, "mean_difference": 0.267, "mean_absolute_difference_as_percent_of_the_mean_size": 13.9, "mean_absolute_difference_in_changes_between_members_as_percent_of_their_mean_size": 89.7}}}]}